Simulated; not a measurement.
{"formula": "Ti2TaPt", "space_group": "P4_2/mmc", "property": "magnetic moments under pressure", "method": {"name": "r²SCAN, from cells of slightly less and more volume with the shape and atoms relaxed, at 0 K", "program": "dft", "known_error": "In our tests of r²SCAN on three strongly magnetic metals, the net moment's fall with pressure was within 12% of the measured one in two of them, but three times too small in YFe₂, and in 29 crystals whose d ln m/d ln V was 1 or more, another meta-GGA found no magnetic order in half, and typically differed by a factor of two in the rest."}, "notes": ["The values leave out spin–orbit coupling."], "caution": "The crystal's structure or ground state is in some doubt; see the notes after the results.", "values": {"log_moment_slope_with_log_volume": 3.26, "hydrostatic_bulk_modulus_GPa": 192}, "structure": {"cell": {"a": 5.05, "c": 5.125}, "sites": [["Ti", "4j", 0.2505, 0, 0], ["Ta", "2f", 0.5, 0.5, 0.25], ["Pt", "2c", 0, 0.5, 0]], "relaxed_in": "r²SCAN", "starting_structure": "a calculated one from the Open Quantum Materials Database"}, "ground_state": {"method": "r²SCAN", "program": "dft", "energy_above_hull_meV_per_atom": 0, "magnetic_order": "antiferromagnetic"}, "notes_on_the_results": {"notes": ["With 2% less and more volume (steps of 0.02 in ln V), and the shape and atoms relaxed, in the same magnetic order, the pressure changes by +3.99 and −3.67 GPa, which is a bulk modulus of 192 GPa. Each 1% of volume changes a by 0.35% and c by 0.30%.", "The integral of the spin density's size, which is 0.19 μB per atom, changes by −6.74% when squeezed and by +6.31% when stretched, so d ln m/d ln V is 3.26.", "The remaining notes are on the crystal's structure and ground state.", "Only some starts reach its moments, and DFT often gives such a metal moments that the real one lacks, so this one's may not be real."]}, "run_times": {"this_property": ["r²SCAN relaxation in a fixed cell, 5 runs (16 atoms, 350 k-points, spin-polarised): from 18 s (1 step) to 2.3 min (3 steps) on 16 vCPUs, summing to 4.0 min."]}}